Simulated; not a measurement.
{"formula": "LaHfCo6B4", "space_group": "Pmmm", "property": "plasma frequency and Fermi velocity", "method": {"name": "r²SCAN", "program": "The DFT code and BoltzTraP2 26.3.1", "known_error": "In our tests on 28 metals, its plasma frequencies missed the measured ones by 13% in the median and were mostly too high, most of all in the magnets Fe and FeSn, at 1.7 and 2.6 times the measured."}, "notes": ["BoltzTraP2 interpolated the bands from 1656 irreducible k-points. The sums over the Fermi surface are at 300 K, without spin–orbit coupling. The plasma frequency is Drude's, unscreened. All electrons are taken to have one mean free path λ, which isn't calculated. Correlations that make electrons heavier are left out.", "These are the figures of the magnetic order that is given, and can change much with that order.", "The remaining notes are on the crystal's structure and ground state.", "r²SCAN puts the magnetic metals Cr, Fe and Co too low in energy beside many of their compounds, so one that has been made can seem unstable, most of all where that element is among its competing phases.", "r²SCAN can give a metal moments that are too large, or that the real one lacks, and can choose the wrong order."], "structure": {"cell": {"a": 2.939, "b": 5.036, "c": 8.727}, "sites": [["La", "1a", 0, 0, 0], ["Hf", "1g", 0, 0.5, 0.5], ["Co", "1d", 0.5, 0, 0.5], ["Co", "1f", 0.5, 0.5, 0], ["Co", "4v", 0.5, 0.2567, 0.2625], ["B", "2q", 0, 0, 0.3392], ["B", "2r", 0, 0.5, 0.1735]], "relaxed_in": "r²SCAN", "starting_structure": "a calculated one, made by putting other elements into a structure from the Materials Project or the Crystallography Open Database and relaxing it with the learned potential PET-OMat"}, "values": {"plasma_frequency_eV": 2.52, "rms_fermi_velocity_1e5_m_per_s": 3.58, "resistivity_times_mean_free_path_1e-16_ohm_m2": 30.9, "lowest_plasma_frequency_eV": 1.09, "highest_plasma_frequency_eV": 3.94, "resistivity_times_mean_free_path_along_best_axis_1e-16_ohm_m2": 13.3, "resistivity_times_mean_free_path_along_worst_axis_1e-16_ohm_m2": 105}, "ground_state": {"method": "r²SCAN", "program": "dft", "energy_above_hull_meV_per_atom": 85, "magnetic_order": "antiferromagnetic"}, "notes_on_the_results": {"notes": ["The plasma frequency is 3.94 eV along a, 1.51 along c and 1.09 along b, with a root mean square of 2.52. On their own k-mesh, these sums have 0.20 states per eV and atom at the Fermi level.", "The resistivity times λ is 13.3 × 10⁻¹⁶ Ω m² along a, 79.8 along c and 105 along b, with a harmonic mean of 30.9."]}, "run_times": {"this_property": ["r²SCAN single point with band energies, 16 runs (24 atoms, 330 k-points, spin-polarised): from 86 s (bands at 85 k-points) to 2.5 min (bands at 300 k-points) on 16 vCPUs (AMD EPYC), summing to 32 min.", "BoltzTraP2, band interpolation and Boltzmann transport, 4 runs (24 atoms): from 6 s (26 bands, 85 irreducible k-points) to 22 s (28 bands, 1,656 irreducible k-points) on 4 vCPUs (AMD EPYC), summing to 43 s.", "Together these used 8.6 vCPU-hours."]}}